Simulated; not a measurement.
{"formula": "Hf7ZrO16", "space_group": "I-4m2", "property": "Pockels effect", "method": {"name": "r²SCAN perturbation theory for χ⁽²⁾, the Raman tensors, the Born charges and the vibrations at Γ, in a clamped cell at 0 K and at low optical frequency", "program": "The DFT code, with our own scripts for combining those by Veithen, Gonze and Ghosez's formula", "known_error": "In our tests on ten bulk crystals with gaps over 1.5 eV in r²SCAN, a main entry was typically 16% from the measured one and 0.6 to 1.3 times it, but three or four times off against films of AlN and GaN, and other entries were rougher."}, "notes": ["r is in Voigt's notation, with x, y and z along a, b and c. Symmetry gives the entries that aren't listed, and all change sign in the inverted crystal.", "Each largest value is over all polarisations of the light and directions of the field. The field's sense, which isn't given, is the one that makes r positive, and its parts' signs follow that.", "A field E changes the refractive index n by −n³rE/2.", "The values leave out spin–orbit coupling.", "The remaining notes are on the crystal's structure and ground state.", "The gap in r²SCAN is typically 20 to 30% too narrow, by our tests."], "values": {"largest_r_pm_per_V": 0.22, "largest_n3r_pm_per_V": 2.3, "largest_n3r_over_the_permittivity_along_the_field_pm_per_V": 0.11, "of_the_largest_r": {"light_polarised": "at θ = 51° from z and φ = 0° from x", "field": "at θ = 63° from z and φ = 0° from x", "electrons_part_pm_per_V": 0.05, "ions_part_pm_per_V": 0.17, "clamped_permittivity_along_the_field": 121.0, "vibrations_that_give_most": [{"frequency_cm-1": 106, "part_pm_per_V": 0.16, "kinetic_energy": "89% on Hf"}, {"frequency_cm-1": 91, "part_pm_per_V": -0.07, "kinetic_energy": "89% on Hf"}, {"frequency_cm-1": 239, "part_pm_per_V": 0.07, "kinetic_energy": "59% on Hf, 27% on Zr and 14% on O"}]}, "of_the_largest_n3r_over_the_permittivity": {"light_polarised": "along a", "field": "along c", "refractive_index": 2.22, "r_pm_per_V": 0.17, "electrons_part_pm_per_V": 0.04, "ions_part_pm_per_V": 0.13, "clamped_permittivity_along_the_field": 16.9, "vibrations_that_give_most": [{"frequency_cm-1": 239, "part_pm_per_V": 0.25, "kinetic_energy": "59% on Hf, 27% on Zr and 14% on O"}, {"frequency_cm-1": 321, "part_pm_per_V": -0.05, "kinetic_energy": "83% on O and 12% on Hf"}]}, "r_pm_per_V": {"r51": 0.2, "r13": 0.17}, "electrons_parts_pm_per_V": {"r51": 0.04, "r13": 0.04}, "ions_parts_pm_per_V": {"r51": 0.16, "r13": 0.13}, "refractive_indices_for_light_polarised": {"across c": 2.22, "along c": 2.109}}, "structure": {"cell": {"a": 7.16, "c": 10.412}, "sites": [["Hf", "2a", 0, 0, 0], ["Hf", "4f", 0, 0.5, 0.0005], ["Hf", "8h", 0.2501, 0.7501, 0.25], ["Zr", "2b", 0, 0, 0.5], ["O", "8i", 0.2484, 0, 0.152], ["O", "8i", 0.2504, 0, 0.9021], ["O", "8i", 0.2503, 0, 0.6521], ["O", "8i", 0.2515, 0, 0.4013]], "relaxed_in": "r²SCAN", "starting_structure": "an ordered model of a disordered alloy, made by putting other elements into a structure from the Materials Project or the Crystallography Open Database and relaxing it with the learned potential PET-OMat"}, "ground_state": {"method": "r²SCAN", "program": "dft", "energy_above_hull_meV_per_atom": 45, "magnetic_order": "none"}, "notes_on_the_results": {"notes": ["The electrons' response keeps r²SCAN's own gap, which is about 5.1 eV on its k-mesh, though a mesh can miss the band edges. The cell is clamped, as above its acoustic resonances, so the part that a piezoelectric strain adds is left out.", "The product n³r is largest for about the same light and field as r."]}, "run_times": {"this_property": ["r²SCAN DFPT Raman tensors and χ⁽²⁾ with their ground state (24 atoms, 3×3×3 k-mesh, further k-points of its own for the field's response): 80 s on 16 vCPUs (AMD EPYC).", "r²SCAN DFPT Γ-point phonons, permittivity and Born charges with their ground state (24 atoms, 75 k-points, further k-points of its own for the field's response): 4.7 min on 4 vCPUs (AMD EPYC 9R45).", "Together these used 40 vCPU-minutes."]}}